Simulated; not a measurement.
{"formula": "Zn2SnSiAs4", "space_group": "I-42m", "property": "band gap", "method": {"name": "HSE06, without phonons or spin–orbit coupling, but for the values that name the coupling", "program": "dft"}, "notes": ["The change that spin–orbit coupling makes to the gap is from HSE06 made self-consistent with it.", "In our tests on 16 gaps under 4 eV, HSE06 with the coupling was 0.2 eV narrower than measured on average, and it can be 1 eV narrower in an ionic crystal.", "Coordinates of k are in the reciprocal axes of the conventional cell."], "values": {"band_gap_eV": 0.75, "gap_type": "indirect", "valence_top_at": "Γ", "conduction_bottom_at": "zone-boundary point k = (0.5, 0.5, 0)", "least_direct_gap_eV": 0.78, "least_direct_gap_at": "Γ", "band_gap_with_spin_orbit_eV": 0.65, "gap_type_with_spin_orbit": "indirect, but nearly direct", "least_direct_gap_with_spin_orbit_eV": 0.67}, "structure": {"cell": {"a": 5.702, "c": 11.431}, "sites": [["Zn", "4d", 0, 0.5, 0.25], ["Sn", "2a", 0, 0, 0], ["Si", "2b", 0, 0, 0.5], ["As", "8i", 0.2297, 0.2297, 0.3697]], "relaxed_in": "r²SCAN", "starting_structure": "a calculated one from the Alexandria database"}, "ground_state": {"method": "r²SCAN", "program": "dft", "energy_above_hull_meV_per_atom": 15, "band_gap_eV": 0.38, "band_gap_with_spin_orbit_eV": 0.3, "magnetic_order": "none"}, "notes_on_the_results": {"on_the_method": {"known_error": "In our tests on 27 semiconductors to which it gave under 1 eV, HSE06 missed the measured gap by 0.2 eV on average."}}, "run_times": {"this_property": ["HSE06 single point with band energies (8 atoms, 75 k-points, bands at 2 k-points): 38 s on 16 vCPUs (AMD EPYC).", "HSE06 single point (8 atoms, 16 k-points): 13 s on 16 vCPUs (AMD EPYC).", "HSE06+SOC single point (8 atoms, 16 k-points): 57 s on 16 vCPUs (AMD EPYC).", "Together these used 29 vCPU-minutes."]}}